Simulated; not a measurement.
{"formula": "KZrCl14", "space_group": "P1", "property": "magnetic ground state among collinear orders", "method": {"name": "r²SCAN+rVV10", "program": "dft", "known_error": "On insulators without a U in our tests, it told rightly whether a magnet has a net moment or is an antiferromagnet in 124 of 135, missed measured ordered moments by 0.4 μB on average, and gave an order to 9 of 22 that really have none. Its competing phases and elements may have used any of our builds. Put on one zero, their energies agreed within 0.13 meV per atom in nine of ten, but about one magnetic run in fifty ended in another state."}, "notes": ["The moments are spins alone, and a site's is that within a sphere whose radius is about 0.4 of its atom's shortest bond.", "A label such as Cl1 counts that element's sites, in the structure's order.", "Where the moments lie on non-metals, the gap in r²SCAN+rVV10 can be far narrower than a hybrid functional's."], "caution": "Some of these results are doubtful; see the notes after them.", "structure": {"cell": {"a": 7.613, "b": 8.437, "c": 8.237, "alpha": 95.85, "beta": 94.45, "gamma": 115.19}, "sites": [["K", "1a", 0, 0, 0], ["Zr", "1a", 0.2827, 0.6499, 0.8202], ["Cl", "1a", -0.0213, 0.599, 0.9658], ["Cl", "1a", 0.1244, 0.9795, 0.3756], ["Cl", "1a", 0.1139, 0.5866, 0.554], ["Cl", "1a", 0.213, 0.3406, 0.8408], ["Cl", "1a", 0.3404, 0.9638, 0.8358], ["Cl", "1a", 0.3297, 0.7147, 0.1425], ["Cl", "1a", 0.433, 0.466, 0.3063], ["Cl", "1a", 0.5081, 0.2949, 0.4154], ["Cl", "1a", 0.5859, 0.9948, 0.4919], ["Cl", "1a", 0.6154, 0.7141, 0.7927], ["Cl", "1a", 0.676, 0.1476, 0.0626], ["Cl", "1a", 0.8505, 0.7776, 0.3323], ["Cl", "1a", 0.8433, 0.1361, 0.6391], ["Cl", "1a", 0.918, 0.2807, 0.2336]], "relaxed_in": "r²SCAN+rVV10", "starting_structure": "a calculated one from the Alexandria database"}, "values": {"magnetic_order": "ferromagnetic", "kind_of_order_is_decided_in_this_method": false, "net_moment_μB_per_formula_unit": 1.0, "magnetisation_T": 0.025, "site_moments_μB": {"Cl1": 0.41, "Cl6": 0.4}}, "ground_state": {"method": "r²SCAN+rVV10", "program": "dft", "energy_above_hull_meV_per_atom": 82}, "notes_on_the_results": {"notes": ["The lowest orders that were compared lie within 1 meV per magnetic atom of each other, so in this method the crystal would order only below about 10 K, if at all, unless other pairs of spins couple more strongly.", "The crystal's relaxation moved far from the starting structure.", "The magnetic order is undecided, since the lowest states are too close to rank with confidence. One of them has opposed spins and no net moment, and the values are for another.", "This is the lowest state found from 20 collinear starts. With the full k-points, and relaxed only where that promised a gain, the best other state, in which the share of Cl1–Cl6 pairs that are opposed is none at 5.69 Å, all at 7.36 Å and none at 7.49 Å, lies within 0.1 meV per magnetic atom of it. The atoms that count as magnetic here are 1/7 of the Cl."]}}